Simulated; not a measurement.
{"formula": "SrAg2BSe4", "space_group": "I222", "property": "orbital make-up of the electronic states", "method": {"name": "r²SCAN, with Löwdin's projections of the states", "program": "our DFT code", "known_error": "In our tests on 61 crystals, our DFT code and VASP agreed within 0.05 eV on a centre and 1 point on a share nine times in ten, but another choice of orbitals often changes a share by 10 to 60% of itself, and typically moves a centre by 0.1 eV, or by 0.3 for an early metal's d and 0.7 for a metal's p."}, "notes": ["Our DFT code projects the states on free atoms' orbitals, made orthogonal by Löwdin's method, and our own script averages over energy, so counts and shares are approximate.", "A shell's centre is the mean energy of the middle 80% of its filled states, over all its element's atoms, and its marks are the means around their 10% and 90% points. Its count includes its share of the bonds, so a formally empty shell has one too.", "Energies are from the Fermi level, and states are counted down to −12 eV, or −17 for B 2p and Se 4p. A shell may have gaps between its marks, so its centre is a mean and needn't be a level. Weight in a distant band can pull a mark far out, and the centre too.", "Densities of states are of both spins, and are converged to about 5%, except beside narrow peaks and in dips. Those at the Fermi level are averaged over about 0.1 eV, so beside a steep edge they take in its tail.", "The rest of the states lies in shells that aren't named, such as most elements' outer s, or in no orbital, as between the atoms. Most metals' empty p shells aren't projected on, so their neighbours' counts and shares take in part of that weight.", "The empty d shell of Sr is projected on for the shares, and not for the counts.", "The d shell of Sr is wide enough to take in part of the neighbours' states, so its weight at the Fermi level can be too high.", "These states are calculated without spin–orbit coupling, which would split Se 4p."], "structure": {"cell": {"a": 6.808, "b": 6.873, "c": 7.667}, "sites": [["Ag", "4i", 0, 0, 0.2029], ["Sr", "2b", 0.5, 0, 0], ["B", "2d", 0, 0.5, 0], ["Se", "8k", 0.1823, 0.3235, 0.8537]], "relaxed_in": "r²SCAN", "starting_structure": "a calculated one from the Alexandria database"}, "values": {"filled_shells": {"Ag 4d": {"electrons_per_atom": 9.8, "centre_eV": -4.05, "lower_mark_eV": -5.1, "upper_mark_eV": -2.5}, "B 2p": {"electrons_per_atom": 2.3, "centre_eV": null, "lower_mark_eV": null, "upper_mark_eV": -2.3}, "Se 4p": {"electrons_per_atom": 4.7, "centre_eV": -2.78, "lower_mark_eV": -5.7, "upper_mark_eV": -0.7}}, "states_at_the_fermi_level_per_eV_per_atom": 0.36, "mean_states_per_eV_per_atom_in_ranges_from_the_fermi_level": {"−1.5 to 0 eV": 0.57, "−0.3 to 0 eV": 0.39, "0 to 0.3 eV": 0.24, "0 to 1.5 eV": 0.084}, "shares_at_the_fermi_level_percent": {"Se 4p": 71, "Ag 4d": 18, "Sr 4d": 2, "B 2p": 2, "the rest": 6}, "states_at_the_fermi_level_per_eV_per_atom_of_its_element": {"Ag 4d": 0.26, "Sr 4d": 0.066, "B 2p": 0.061, "Se 4p": 0.51}}, "ground_state": {"method": "r²SCAN", "program": "our DFT code", "energy_above_hull_meV_per_atom": 6, "magnetic_order": "none"}, "notes_on_the_results": {"notes": ["Part of B 2p lies far down, among the s bands, which pull its lower mark down to −13.0 eV, and can pull its centre too, which comes out at −6.30 eV, so neither is given as a value.", "Within 1.5 eV of the Fermi level the density of states, per eV and atom and averaged over about 0.1 eV, is highest (0.93) at −1.35 eV. Within 1.5 eV of the Fermi level it is lowest (0.000) at the upper end of that range."]}, "run_times": {"this_property": ["Our DFT code, r²SCAN single point with density of states, 2 runs (8 atoms, 8×8×8 k-mesh, 14×14×14 k-mesh for the density of states): 51 to 55 s each on 16 vCPUs (AMD EPYC).", "Of these, the runs added for the analysis of the shells (methods run: r²SCAN) used 15 vCPU-minutes.", "Of these, the runs added for the analysis of the Fermi level (methods run: r²SCAN) used 14 vCPU-minutes.", "A calculation may also rest on runs that weren't added for it."]}}